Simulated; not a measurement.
{"material": "amorphous SiO₂/largely crystalline HfO₂ with an oxide layer of 75% Sc and 25% P", "family": "dipole layers between amorphous silica and largely crystalline hafnia", "design": {"dopant": "P", "codopant": "Sc", "share": 75}, "added_cations_1e14_per_cm2": {"P": 1.81, "Sc": 5.44}, "method": "Learned potentials made this structure. NEP89 quenched the two films, and PET-MAD relaxed them, and then, with every mass set to 25 u, melted the middle of the stack at 5000 K, held it at 3200 K for 4.5 ps, cooled it to 1400 K in 9 ps and then to 100 K, and relaxed it. r²SCAN at 500 eV (PAW, Γ point, dipole correction) then relaxed it for up to 12 steps, towards 0.12 eV/Å. Atoms tagged 0 stayed where the potentials put them, and those tagged 2 moved as one body. The undoped stacks' and crystalline oxides' values were calculated beforehand in the DFT code, with the same PAW files. A threshold shift is the vacuum step of a blank, which is the same stack with a layer of HfO₂, less this stack's. In trials with P alone, no chain of bonds joined the silica to the hafnia in 3 of 16 cells. The shift of such a cell is that of two separate faces with the oxide between them, and not of a bonded gate stack.", "check_against_measurements": "This method missed its check: for six elements, differences between mean shifts were 0.32 V off, where 0.25 was allowed and predicting no change gives 0.44. That supports a large change's direction, and not its size. The other quantities are unchecked. No measured shift was compared for P. Measured with Sc alone, in other stacks: −0.05 V for a whole film of its oxide, with fixed charge taken out (Adachi et al., ECS Transactions 11(4), 157, 2007).", "limits": "There is no silicon channel, gate metal or fixed charge, and the layer was put at the interface by hand. The potentials have no explicit long-range electrostatics. PET-MAD's energies favour large dipoles more than r²SCAN's do, so it probably exaggerates differences between layers. The slab's free faces can set its gap. The melt's height is fixed by an assumed volume for each oxide, which the added thickness mostly repeats.", "note": "This is one small glass. Its step scatters from glass to glass by 0.6 to 1.2 V, depending on the layer, so only the mean of many is a prediction. A state's shares are as the DFT code divides it among the atoms, and another division would give other shares.", "zero_of_the_shifts": "The blank only adds HfO₂ to HfO₂, which should shift nothing, yet its vacuum step lies 0.26 ± 0.05 V from that of the stack with no layer, for an unknown cause. So the zero of these shifts is unsure by about that much, and those from the blank were mostly more negative than the measured ones. This layer's mean shift is negative from the blank and positive from the stack with no layer, so the calculation doesn't show which way it moves a threshold.", "threshold_shift_of_all_cells_V": {"mean": -0.219, "standard_error": 0.077, "cells": 128, "mean_from_the_stack_with_no_layer": 0.046}, "r2SCAN": {"vacuum_step_hafnia_less_silica_eV": 0.271, "slab_gap_eV": 3.26, "highest_filled_state_shares": {"Si": 0.0, "O": 0.94, "Hf": 0.06, "Sc": 0.0, "P": 0.0}, "lowest_empty_state_shares": {"Si": 0.37, "O": 0.6, "Hf": 0.0, "Sc": 0.03, "P": 0.0}, "threshold_shift_V": -1.431, "largest_force_left_eV_per_angstrom": 0.081, "dopants": {"P": {"effective_coordination_number": 3.92, "oxygen_bond_angstrom": 1.542, "share_of_its_oxygens_on_Si": 0.12, "share_of_its_oxygens_on_Hf": 0.38}, "Sc": {"effective_coordination_number": 4.87, "oxygen_bond_angstrom": 2.075, "share_of_its_oxygens_on_Si": 0.23, "share_of_its_oxygens_on_Hf": 0.69}}, "Si_O_Si_bridges": 43, "oxygens_on_one_Si": 9, "O_O_bonds": 0}, "structure_from_the_learned_potentials": {"cell_angstrom": [10.5, 10.5, 30.0], "elements": "Si Si O O Si O Si O Si Si O O O O O O Si O O Si O O Si O O O O O Si O O O O Si O O Si Si O O Si O Si Si O O Si Si O O O O O O Si O O O O O O O Si O O Si O Si Si O O Si O O O O O O Hf O Hf O O O Hf O O O O O O O Hf O O Hf O O O Hf O Hf Hf Hf Hf O Hf O Hf Hf O Hf O O O O O Hf O O Hf Hf O O Hf Hf O O O O O O O O O Hf Hf O O O Hf O Hf Hf O O Sc Sc Sc O O O O O O O Sc O O P Sc O O O P Sc", "tags": "0101000011100001110111100100111111100110000111000101011000111001111011102221111221112111112212221111212212212112212121122121211112111222112111121111111111111111111111", "positions_angstrom": [[4.026, 0.804, 6.431], [8.294, 4.594, 13.329], [7.85, 9.579, 5.585], [7.684, 6.922, 10.188], [6.425, 9.243, 6.342], [7.815, 1.216, 8.799], [9.622, 6.257, 6.26], [5.628, 2.714, 9.078], [4.709, 7.933, 10.95], [2.694, 2.643, 10.799], [1.29, 5.514, 11.994], [0.784, 2.546, 5.74], [5.471, 4.987, 5.791], [0.204, 5.222, 5.56], [9.85, 6.064, 7.879], [5.218, 7.57, 9.456], [6.774, 1.908, 9.843], [1.877, 9.975, 9.864], [6.724, 6.075, 7.852], [6.393, 6.453, 9.346], [10.344, 4.437, 10.024], [3.569, 3.958, 10.462], [0.355, 4.231, 11.561], [9.876, 7.841, 5.913], [8.093, 5.905, 5.751], [4.337, 9.502, 10.982], [2.8, 4.302, 5.679], [1.184, 4.244, 7.753], [7.489, 7.227, 11.792], [4.928, 0.276, 13.247], [1.527, 6.306, 9.483], [2.161, 2.056, 9.41], [8.646, 9.969, 15.992], [4.751, 4.072, 9.364], [5.796, 5.101, 10.016], [3.598, 0.368, 7.964], [8.024, 10.09, 8.708], [1.876, 6.698, 11.031], [5.939, 7.715, 11.978], [4.524, 2.376, 6.275], [1.084, 0.961, 6.043], [5.212, 10.276, 5.958], [9.383, 9.387, 6.155], [8.776, 9.899, 11.864], [9.579, 4.03, 12.489], [3.795, 1.596, 11.358], [1.238, 4.073, 6.141], [2.177, 0.593, 8.753], [4.113, 4.438, 7.932], [6.626, 1.4, 17.969], [6.049, 7.687, 5.944], [3.451, 6.968, 11.293], [2.629, 0.649, 5.562], [8.091, 9.807, 10.315], [5.438, 1.17, 16.839], [6.734, 9.429, 7.945], [9.28, 9.691, 7.76], [1.032, 0.646, 7.631], [6.709, 1.903, 11.371], [1.389, 2.972, 11.691], [1.131, 8.052, 11.464], [10.432, 10.447, 5.462], [4.257, 4.004, 6.374], [8.42, 0.364, 13.077], [7.638, 5.832, 12.541], [1.273, 9.641, 11.341], [10.332, 10.271, 11.512], [0.467, 5.274, 8.773], [3.888, 0.133, 12.04], [9.632, 9.078, 18.182], [2.329, 10.271, 12.46], [6.55, 6.152, 6.258], [5.53, 9.797, 23.726], [7.995, 8.378, 22.384], [2.98, 9.92, 23.84], [1.041, 10.016, 20.136], [1.525, 3.003, 20.142], [0.252, 1.246, 21.832], [2.817, 3.018, 18.484], [0.003, 9.948, 23.883], [9.831, 1.374, 23.53], [4.792, 7.627, 14.701], [0.209, 8.155, 21.771], [7.253, 3.459, 13.681], [9.598, 4.711, 23.397], [1.522, 6.473, 19.984], [3.946, 4.703, 18.46], [6.822, 4.564, 18.196], [4.205, 1.61, 17.806], [0.251, 4.876, 21.742], [3.091, 6.578, 23.767], [8.019, 4.526, 22.213], [5.358, 1.277, 19.798], [0.595, 3.037, 23.676], [8.464, 6.403, 23.858], [6.751, 9.982, 22.157], [6.866, 10.146, 20.152], [6.693, 2.9, 20.093], [5.414, 5.009, 21.764], [2.666, 6.362, 18.111], [5.559, 1.321, 21.921], [5.515, 8.43, 19.613], [4.234, 8.26, 23.278], [1.924, 3.033, 22.151], [7.863, 10.058, 17.809], [2.747, 8.287, 21.864], [1.636, 9.983, 22.233], [4.117, 2.839, 20.092], [4.286, 1.074, 23.53], [0.124, 1.38, 19.686], [1.4, 4.615, 18.104], [9.656, 8.053, 23.435], [0.404, 6.463, 23.739], [5.507, 8.247, 21.639], [2.825, 4.825, 21.923], [9.346, 4.523, 17.863], [5.812, 1.764, 24.538], [5.542, 4.513, 19.768], [0.595, 0.013, 15.185], [8.682, 2.983, 24.239], [6.96, 6.352, 22.34], [0.01, 4.812, 19.621], [8.07, 0.893, 22.809], [9.499, 3.111, 19.979], [4.354, 4.961, 23.432], [7.814, 6.282, 18.122], [8.927, 5.338, 14.661], [3.314, 10.482, 15.537], [4.382, 10.049, 19.655], [3.51, 3.038, 23.601], [9.416, 6.58, 19.475], [6.699, 6.376, 20.064], [4.104, 7.294, 18.953], [5.583, 6.79, 23.714], [2.764, 1.169, 22.009], [1.718, 6.487, 22.169], [0.142, 3.366, 16.619], [2.442, 3.073, 16.241], [6.042, 4.316, 24.218], [5.818, 10.077, 16.643], [2.144, 1.428, 14.949], [8.914, 0.92, 18.896], [0.338, 8.185, 19.457], [6.872, 2.831, 23.299], [9.269, 6.82, 16.581], [8.53, 8.332, 12.308], [2.862, 4.445, 14.853], [5.549, 2.43, 13.575], [4.877, 9.584, 14.953], [0.03, 7.476, 14.65], [3.459, 6.149, 16.178], [7.055, 8.224, 18.231], [3.373, 2.75, 13.842], [1.344, 7.883, 17.699], [0.675, 5.246, 15.595], [0.972, 1.929, 17.915], [8.075, 2.896, 18.483], [4.786, 5.08, 14.537], [8.958, 2.306, 16.487], [4.912, 6.312, 15.494], [10.437, 8.91, 16.238], [0.383, 2.53, 14.747], [5.612, 1.91, 15.439], [6.088, 6.332, 16.42], [9.998, 6.24, 15.345], [9.331, 1.045, 14.843]]}, "structure_after_r2SCAN": {"cell_angstrom": [10.5, 10.5, 30.0], "elements": "Si Si O O Si O Si O Si Si O O O O O O Si O O Si O O Si O O O O O Si O O O O Si O O Si Si O O Si O Si Si O O Si Si O O O O O O Si O O O O O O O Si O O Si O Si Si O O Si O O O O O O Hf O Hf O O O Hf O O O O O O O Hf O O Hf O O O Hf O Hf Hf Hf Hf O Hf O Hf Hf O Hf O O O O O Hf O O Hf Hf O O Hf Hf O O O O O O O O O Hf Hf O O O Hf O Hf Hf O O Sc Sc Sc O O O O O O O Sc O O P Sc O O O P Sc", "tags": "0101000011100001110111100100111111100110000111000101011000111001111011102221111221112111112212221111212212212112212121122121211112111222112111121111111111111111111111", "positions_angstrom": [[4.026, 0.804, 6.431], [8.283, 4.346, 13.274], [7.85, 9.579, 5.585], [7.706, 6.773, 10.22], [6.425, 9.243, 6.342], [7.815, 1.216, 8.799], [9.622, 6.257, 6.26], [5.628, 2.714, 9.078], [4.716, 7.806, 10.972], [2.714, 2.557, 10.784], [1.256, 5.437, 11.942], [0.784, 2.546, 5.74], [5.471, 4.987, 5.791], [0.204, 5.222, 5.56], [9.85, 6.064, 7.879], [5.263, 7.536, 9.474], [6.728, 1.847, 9.84], [1.842, 10.005, 9.882], [6.724, 6.075, 7.852], [6.408, 6.398, 9.357], [10.348, 4.382, 9.975], [3.581, 3.886, 10.489], [0.356, 4.139, 11.507], [9.876, 7.841, 5.913], [8.093, 5.905, 5.751], [4.203, 9.323, 11.011], [2.8, 4.302, 5.679], [1.184, 4.244, 7.753], [7.511, 7.058, 11.824], [4.992, 0.03, 13.185], [1.528, 6.297, 9.474], [2.157, 2.076, 9.358], [8.81, 9.26, 15.965], [4.73, 4.044, 9.372], [5.775, 5.067, 10.018], [3.598, 0.368, 7.964], [8.024, 10.09, 8.708], [1.906, 6.618, 11.036], [5.967, 7.621, 12.001], [4.524, 2.376, 6.275], [1.084, 0.961, 6.043], [5.212, 10.276, 5.958], [9.383, 9.387, 6.155], [8.756, 9.734, 11.84], [9.566, 3.869, 12.384], [3.785, 1.419, 11.197], [1.238, 4.073, 6.141], [2.177, 0.593, 8.753], [4.113, 4.438, 7.932], [6.732, 0.625, 17.88], [6.049, 7.687, 5.944], [3.5, 6.776, 11.272], [2.629, 0.649, 5.562], [8.105, 9.717, 10.285], [5.558, 0.517, 16.711], [6.734, 9.429, 7.945], [9.28, 9.691, 7.76], [1.032, 0.646, 7.631], [6.623, 1.674, 11.348], [1.408, 2.898, 11.668], [1.251, 8.012, 11.482], [10.432, 10.447, 5.462], [4.257, 4.004, 6.374], [8.339, 0.1, 13.097], [7.658, 5.687, 12.614], [1.282, 9.601, 11.358], [10.314, 10.155, 11.55], [0.467, 5.274, 8.773], [3.909, 0.043, 12.028], [9.764, 8.351, 18.177], [2.311, 10.263, 12.506], [6.55, 6.152, 6.258], [5.71, 9.019, 23.619], [8.176, 7.6, 22.276], [3.16, 9.142, 23.732], [1.21, 9.268, 20.043], [1.674, 2.234, 20.027], [0.424, 0.488, 21.726], [2.939, 2.245, 18.35], [0.183, 9.17, 23.775], [10.012, 0.596, 23.422], [4.817, 6.936, 14.54], [0.392, 7.377, 21.662], [7.246, 3.209, 13.542], [9.778, 3.933, 23.29], [1.701, 5.7, 19.878], [4.066, 3.91, 18.305], [6.956, 3.876, 18.113], [4.299, 0.82, 17.697], [0.441, 4.097, 21.641], [3.271, 5.8, 23.66], [8.2, 3.748, 22.106], [5.476, 0.504, 19.694], [0.775, 2.259, 23.569], [8.644, 5.625, 23.75], [6.931, 9.204, 22.049], [7.022, 9.356, 20.023], [6.801, 2.153, 19.972], [5.59, 4.237, 21.646], [2.819, 5.6, 18.022], [5.739, 0.543, 21.814], [5.664, 7.649, 19.519], [4.415, 7.482, 23.171], [2.104, 2.255, 22.043], [7.991, 9.312, 17.763], [2.927, 7.509, 21.756], [1.816, 9.205, 22.126], [4.245, 2.074, 19.97], [4.466, 0.296, 23.423], [0.254, 0.625, 19.593], [1.527, 3.874, 17.988], [9.837, 7.275, 23.327], [0.584, 5.685, 23.631], [5.669, 7.488, 21.537], [3.005, 4.047, 21.816], [9.474, 3.82, 17.801], [5.992, 0.986, 24.431], [5.649, 3.765, 19.649], [0.68, -0.664, 15.086], [8.862, 2.205, 24.131], [7.141, 5.574, 22.233], [0.18, 4.052, 19.548], [8.25, 0.115, 22.701], [9.647, 2.366, 19.881], [4.534, 4.183, 23.325], [8.015, 5.555, 18.131], [8.956, 4.862, 14.672], [3.417, 9.796, 15.31], [4.531, 9.259, 19.513], [3.691, 2.26, 23.494], [9.601, 5.834, 19.449], [6.909, 5.644, 19.996], [4.302, 6.41, 18.92], [5.763, 6.012, 23.607], [2.945, 0.391, 21.902], [1.898, 5.709, 22.062], [0.246, 2.661, 16.552], [2.509, 2.341, 16.132], [6.223, 3.538, 24.111], [5.953, 9.476, 16.301], [2.187, 0.713, 14.757], [9.028, 0.201, 18.82], [0.522, 7.444, 19.384], [7.052, 2.053, 23.192], [9.5, 6.185, 16.616], [8.592, 8.154, 12.257], [2.807, 3.775, 14.784], [5.552, 2.212, 13.698], [4.977, 8.946, 14.675], [0.191, 6.844, 14.626], [3.532, 5.422, 16.037], [7.151, 7.463, 18.072], [3.344, 2.185, 13.714], [1.534, 7.175, 17.632], [0.744, 4.55, 15.481], [1.052, 1.191, 17.806], [8.193, 2.166, 18.409], [4.757, 4.367, 14.309], [9.041, 1.621, 16.443], [4.956, 5.598, 15.293], [10.602, 8.252, 16.223], [0.435, 1.857, 14.659], [5.71, 1.523, 15.487], [6.155, 5.535, 16.162], [10.128, 5.63, 15.327], [9.398, 0.4, 14.849]]}, "run_times": ["melt and quench of 2 cells with the learned potential PET-MAD, 64 runs (166 atoms): 2,189 to 5,757 s each on 4 vCPUs (AMD EPYC, Intel Xeon).", "r²SCAN relaxation, 128 runs (166 atoms): 149 to 872 s each on 16 vCPUs (AMD EPYC, Intel Xeon).", "HSE06 single point, 4 runs (166 atoms): 520 to 951 s each on 16 vCPUs (AMD EPYC, Intel Xeon)."]}